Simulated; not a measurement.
{"formula": "NbRhS4", "space_group": "Pmn2_1", "property": "band gap under pressure", "method": {"name": "r²SCAN+rVV10, from cells of slightly less and more volume with the shape and atoms relaxed, at 0 K", "program": "dft", "known_error": "In our tests of r²SCAN on nine mostly stiff crystals without moments, the gap's dE/d ln V was on average 1.0 eV from the measured one and its dE/dP 7 meV per GPa, though a soft crystal's error per GPa can be many times that."}, "notes": ["Its molecules, chains or layers are only weakly bound to one another, so the modulus, and any slope per GPa, is rough."], "caution": "Some of these results are doubtful; see the notes after them.", "values": {"gap_slope_with_pressure_meV_per_GPa": -25.1, "gap_slope_with_log_volume_eV": 0.88, "least_direct_gap_slope_with_log_volume_eV": 0.76, "hydrostatic_bulk_modulus_GPa": 35.1}, "structure": {"cell": {"a": 3.452, "b": 11.388, "c": 11.723}, "sites": [["Rh", "2a", 0, 0.0341, 0], ["Rh", "2a", 0, 0.2375, 0.4973], ["Nb", "2a", 0, 0.5522, 1.0007], ["Nb", "2a", 0, 0.7554, 0.4984], ["S", "2a", 0, 0.0577, 0.3948], ["S", "2a", 0, 0.1884, 0.862], ["S", "2a", 0, 0.3515, 0.1119], ["S", "2a", 0, 0.3905, 0.6369], ["S", "2a", 0, 0.5546, 0.3885], ["S", "2a", 0, 0.7017, 0.8659], ["S", "2a", 0, 0.8545, 0.1019], ["S", "2a", 0, 0.9065, 0.632]], "relaxed_in": "r²SCAN+rVV10", "starting_structure": "a guess, made by putting other elements into another crystal's structure, and relaxing or resizing it with learned potentials"}, "ground_state": {"method": "r²SCAN+rVV10", "program": "dft", "energy_above_hull_meV_per_atom": 0, "band_gap_eV": 0.36, "magnetic_order": "none"}, "notes_on_the_results": {"notes": ["With 1% less and more volume (steps of 0.01 in ln V), and the shape and atoms relaxed, the pressure changes by +0.37 and −0.33 GPa, which is a bulk modulus of 35.1 GPa. Each 1% of volume changes a by 0.09%, b by 0.13% and c by 0.79%.", "The r²SCAN+rVV10 gap changes by −9 meV when squeezed and by +9 meV when stretched, so dE/d ln V is 0.88 eV and dE/dP is −25.1 meV per GPa.", "The least direct gap changes by −7 meV when squeezed and by +8 meV when stretched, so its dE/d ln V is 0.76 eV and its dE/dP is −21.8 meV per GPa.", "A slope of under 1 eV in the volume is within the method's error, so even its sign is unsure.", "The remaining notes are on the crystal's structure and ground state.", "In r²SCAN+rVV10, a gap as narrow as this crystal's is often half the real one, or less."]}, "run_times": {"this_property": ["r²SCAN+rVV10 relaxation in a fixed cell, 6 runs (24 atoms, 96 k-points): from 20 s (1 step) to 73 s (6 steps) on 16 vCPUs, summing to 4.4 min.", "r²SCAN+rVV10 single point with band energies, 3 runs (24 atoms, 48 k-points, bands at 26 k-points): 14 to 16 s each on 16 vCPUs (AMD EPYC), summing to 45 s.", "Together these used 83 vCPU-minutes."]}}